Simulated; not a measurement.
{"formula": "SrYScTe4", "space_group": "P2/m", "property": "electronic permittivity and Born charges", "method": {"name": "HSE06 perturbation theory, with the ions held, on the structure from r²SCAN+rVV10", "program": "dft", "known_error": "In our tests of HSE06 on 19 crystals without moments, the electronic permittivity was typically 2% from the measured one, and at worst 35% too low."}, "notes": ["The indices and the reflectance, at normal incidence, hold well below the gap and above the vibrations, and the polarisability is by Clausius and Mossotti's relation. A single permittivity is a mean over directions, and the single index and the reflectance follow from the mean electronic permittivity. The principal indices are listed lowest first, and the birefringence is their spread.", "Tensors have x along a and y in the plane of a and b, and a Born tensor is that of the atom at its site's listed position, with a row for each direction of the field. An element's sites are numbered in the structure's order.", "The structure's stability wasn't tested in HSE06.", "The values leave out spin–orbit coupling.", "The remaining notes are on the crystal's structure and ground state.", "Without spin–orbit coupling, a narrow gap in r²SCAN+rVV10 of a compound of Sb, Te, Hg or Tl can be too wide as well as too narrow.", "With spin–orbit coupling a gap in r²SCAN+rVV10 is usually too narrow, so it needn't be nearer the real one than the gap without."], "caution": "Some of these results are doubtful; see the notes after them.", "values": {"electronic_permittivity": 7.29, "refractive_index": 2.7, "principal_refractive_indices": [2.441, 2.776, 2.862], "birefringence": 0.422, "reflectance_below_the_gap": 0.211, "electronic_polarisability_Å3_per_formula_unit": 38.7, "electronic_permittivity_tensor": [[8.19, 0, -0.1], [0, 7.71, 0], [-0.1, 0, 5.96]], "born_charges_e": [{"site": "Sr", "mean": 2.86, "tensor": [[2.43, 0, -0.15], [0, 2.24, 0], [-0.14, 0, 3.9]]}, {"site": "Y", "mean": 3.12, "tensor": [[3.79, 0, 0.32], [0, 4.03, 0], [-0.04, 0, 1.54]]}, {"site": "Sc", "mean": 3.72, "tensor": [[4.75, 0, -0.43], [0, 4.29, 0], [-0.12, 0, 2.12]]}, {"site": "Te1", "mean": -2.42, "tensor": [[-3.25, 0, 0.75], [0, -2.3, 0], [0.7, 0, -1.7]]}, {"site": "Te2", "mean": -2.43, "tensor": [[-2.23, 0, -0.62], [0, -2.98, 0], [-0.55, 0, -2.08]]}]}, "structure": {"cell": {"a": 7.324, "b": 4.351, "c": 7.895, "beta": 107.87}, "sites": [["Sr", "1a", 0, 0, 0], ["Y", "1f", 0, 0.5, 0.5], ["Sc", "1g", 0.5, 0, 0.5], ["Te", "2m", 0.2576, 0, 0.729], ["Te", "2n", 0.2764, 0.5, 0.2731]], "relaxed_in": "r²SCAN+rVV10", "starting_structure": "a calculated one, made by putting other elements into a structure from the Materials Project or the Crystallography Open Database and relaxing it with the learned potential PET-OMat"}, "ground_state": {"method": "r²SCAN+rVV10", "program": "dft", "energy_above_hull_meV_per_atom": 36, "magnetic_order": "none"}, "notes_on_the_results": {"notes": ["Where the gap without exact exchange is narrow or closed, as it is here, HSE06's electronic permittivity can be far off."]}, "run_times": {"this_property": ["HSE06 single point (7 atoms, 36 k-points): 13 s on 16 vCPUs (Intel Xeon).", "HSE06 DFPT permittivity and Born charges with their ground state (7 atoms, 36 k-points, 288-point k-mesh for the field's response in a reduced basis, 480-point k-mesh for the sum of the electric susceptibility, 12-point k-mesh for the exact exchange in that response): 20 min on 32 vCPUs (Intel Xeon).", "Together these used 11 vCPU-hours."]}}